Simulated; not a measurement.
{"subject": "InAlP₂ with Te on 1.56% of the P sites (3.4×10²⁰ cm⁻³)", "series": ["Dopants on 1.56% of the P sites of InAlP₂ (3.4×10²⁰ cm⁻³)", "Te on P in InAlP₂"], "host": {"name": "InAlP₂", "space_group": "P-4m2", "conventional_vectors_ang": {"a": [0.0, -4.016, 0.0], "b": [4.016, 0.0, 0.0], "c": [0.0, 0.0, 5.694]}, "about": "Its lattice was relaxed beforehand in our DFT code, with r²SCAN. It's an ordered model of an alloy whose real crystals are usually disordered.", "conduction_edge_at": "M", "valence_edge_at": "Γ"}, "cell": {"about": "One neutral dopant in a periodic cell with the undoped lattice, so the dopants form an ordered array, all of them substitutional, with no pairs, clusters or compensating defects. It doesn't show whether so much can be dissolved, or how much of it would be active in a real sample. In particular, one neutral dopant can't form a negative DX centre by taking another's electron.", "formula": "In32Al32P63Te", "nearest_dopants_apart_ang": 16.1, "vectors_ang": [[16.066, 0.0, 0.0], [0.0, 16.066, 0.0], [8.033, 8.033, 11.388]]}, "structure": {"method": "r²SCAN in VASP 6.6.1 (our patched build), on a k-mesh of 3×3×3, through Γ, with our own optimiser. PBEsol first relaxed 6 starts with no symmetry in a cell of 64 atoms: the dopant on its site, with its neighbours moved out or in, with a bond broken in either of two ways, and shaken. r²SCAN then relaxed the lowest few there, each with the symmetry that it nearly had, and the best once more with no symmetry and a bond stretched. The lowest, and up to three others that might be lower at this concentration, were then relaxed in this cell. A form with less symmetry is taken only if it's lower by about 0.03 eV. In r²SCAN, a dopant whose valence differs from the replaced atom's began with a moment, and unless one is given lost it, or was lower without it. A hybrid's own relaxation, which wasn't run, might trap a carrier that this leaves free.", "site": "P site, beside 2 Al and 2 In", "point_group": "mm2", "keeps_the_site's_symmetry": true, "dopant's_move_ang": 0.04, "bonds_ang": ["Al 2.676", "Al 2.676", "In 2.826", "In 2.826"], "the_replaced_atom's_bonds_ang": ["Al 2.389", "Al 2.389", "In 2.538", "In 2.538"], "atoms_near_the_dopant_ang": ["Te 0.000 0.000 0.000", "Al 2.230 0.000 1.479", "Al -2.230 0.000 1.479", "In 0.000 -2.256 -1.702", "In 0.000 2.256 -1.702", "P 2.022 -2.029 2.658", "P 2.022 2.029 2.658", "P -2.022 -2.029 2.658", "P -2.022 2.029 2.658", "P 0.000 4.048 0.055", "P 0.000 -4.048 0.055", "P 4.075 0.000 0.028", "P -4.075 0.000 0.028"]}, "lattice_strain": {"no_result": "It's left out, as this cell's k-mesh is too coarse. "}, "bands": {"method": "Each method is a self-consistent run in VASP 6.6.1 (our patched build) on the structure above, with a Gaussian smearing of 0.08 eV and no spin–orbit coupling. Our own script unfolds its orbitals by projecting them on the host's Bloch states. A doped cell's band edge is where most of the weight of the host's edge state has gone, so the dopant's own states may lie in the gap beyond it. Where the dopant splits degenerate states, an edge or valley is the mean of those that fold onto one k-point of the cell. Changes are from the same cell with no dopant, and an edge's own shift is against the mean potential at the cores of the host's atoms beyond the dopant's neighbours. A share on an atom is that of the weight within all the atoms' spheres. Carriers count as free where over half of their orbital (or 35%, if that gives a whole number of them) lies on the host's few states nearest the edge, or nearly all on its nearest dozen, and the edge itself holds some. Two filled orbitals that share one such state evenly count as one. The plane waves reach 330 eV, with the PAW files Al_GW, In_d_GW, P_GW and Te_GW. The undoped host's Fermi surface for that many carriers comes from fine k-meshes of its primitive cell, in the same method, at 0 K, and gives the rigid bands' values. The unfolded band's shift and slope at 4 pairs of k-points then give the values with the dopant, and those with the same carriers in a uniform background in its place. Those points lie away from the array's Bragg planes, on HSE06's surface for the nearest of 0.5, 1, 2 or 3 carriers in the cell. An ordered array also slows an orbital just by mixing in the host's states that it folds nearby, as a random alloy wouldn't. So the slope is divided by that which the same mixture of up to 14 of the nearest would have in the rigid bands. The Fermi level and the edges keep the array's repulsion between those states, except among nearly level ones, whose mean is taken. The optical mass is ne²/ε₀ωp², with ωp unscreened, so a measured plasma edge lies lower by about √ε∞. It has no enhancement by phonons. None of these functionals has the carriers' dynamical screening, which narrows a real doped crystal's gap, and only the hybrid has part of their exchange.", "known_error": "The masses missed our check against measured plasma energies: for 10 pairs of host and dopant, HSE06's median error was 32%, and the meta-GGAs' 19 to 34%. In HSE06, Mo in In₂O₃ got no mass, and counts as a miss. P in Ge was within 1%, Sn in In₂O₃ about 10% too light, C in GaAs 45% too heavy, and Nb in SrTiO₃ 65% too light. Two labs' masses for Al in ZnO themselves differ by a factor of 1.8. The rise of the absorption edge, or of the Fermi level over the valence edge, missed our check: for 10 donors in oxides and GaN, HSE06's was always above the measured one, by a median of 0.24 eV, or 82%, and the meta-GGAs' by 0.23 to 0.29 eV. It had the right order in 39 of the 41 pairs of one lab's samples that differ by over 0.05 eV. The gap's narrowing by carriers missed our check: for Si in β-Ga₂O₃ and Zn in GaAs, HSE06 gave only about 12% of that inferred from measurements, and the meta-GGAs about 5%. In our tests on F in ZnO and Al in Si, a cutoff of 620 eV with finer grids moved the meta-GGAs' change of gap, Fermi level and mass by at most 1%. For Al in 54 atoms of Si, a finer k-mesh moved HSE06's by 3%, 1% and under 1%. The array's shape matters. For 147 dopants in two shapes of cell, scaled to one concentration, r²SCAN's change of gap differed by a median of 0.012 eV (28% of it), and for one in ten by over 0.04 eV, or more than its own size. Between two shapes of cell, for 120 donors and acceptors in r²SCAN, the dopant's effect on the Fermi level differed by a median of 0.006 eV (2% of its depth), and for one in ten by over 0.04 eV (9%). Its effect on the mass differed by under 4% of the mass for nine in ten. ", "r²SCAN, a meta-GGA": {"k_mesh": "3×3×3, through Γ", "spin": "It was run without spin.", "outcome": "Each dopant gives 1 free electron to the host's conduction band, or 3.4×10²⁰ cm⁻³.", "undoped_gap_eV": 1.919, "gap_change_eV": -0.021, "conduction_edge": {"shift_eV": -0.04, "weight_kept_percent": 97, "on_the_dopant_percent": 1.1, "split_between": [{"shift_eV": -0.091, "weight_percent": 47}, {"shift_eV": 0.008, "weight_percent": 50}]}, "valence_edge": {"shift_eV": -0.018, "weight_kept_percent": 99, "on_the_dopant_percent": 1.2}, "next_valleys": [{"band": "conduction", "at": "0.21 of the way from Γ to Z", "from_the_edge_when_undoped_eV": 0.133, "change_eV": 0.011}, {"band": "conduction", "at": "R", "from_the_edge_when_undoped_eV": 0.264, "change_eV": 0.014}], "free_electrons": {"with_the_dopant": {"fermi_level_above_the_conduction_edge_eV": 0.177, "fermi_level_above_the_valence_edge_eV": 2.075, "optical_mass_in_electron_masses": 0.429, "unscreened_plasma_energy_eV": 1.05}, "undoped_in_a_uniform_background": {"gap_change_eV": -0.005, "fermi_level_above_the_conduction_edge_eV": 0.182, "optical_mass_in_electron_masses": 0.423, "unscreened_plasma_energy_eV": 1.05}, "undoped_with_rigid_bands": {"fermi_level_above_the_conduction_edge_eV": 0.182, "optical_mass_in_electron_masses": 0.423, "optical_mass_by_axis": {"across c": 0.515, "along c": 0.312}, "unscreened_plasma_energy_eV": 1.05, "states_at_the_fermi_level_per_eV_cm3": 3.5e+21}, "rigid_bands'_change_with_spin_orbit_coupling": {"fermi_level's_depth_eV": 0.023, "optical_mass_percent": 2}}, "band_at_the_fermi_surface": {"slope_over_the_undoped_band's": 0.99, "at_each_pair_of_k_points": [0.99, 0.96, 1.05, 0.95], "with_only_the_seven_nearest_put_down_to_the_array": 0.98, "with_the_array's_own_slowing": 0.98, "weight_kept_percent": 95, "on_the_dopant_percent": 1.4, "mostly_in_its_shell": "s", "on_the_replaced_atom_when_undoped_percent": 0.6}}, "TASK, a meta-GGA made for band gaps": {"k_mesh": "3×3×3, through Γ", "spin": "It was run without spin.", "outcome": "Each dopant gives 1 free electron to the host's conduction band, or 3.4×10²⁰ cm⁻³.", "undoped_gap_eV": 2.309, "gap_change_eV": -0.026, "conduction_edge": {"shift_eV": -0.045, "weight_kept_percent": 99, "on_the_dopant_percent": 1.2}, "valence_edge": {"shift_eV": -0.019, "weight_kept_percent": 99, "on_the_dopant_percent": 1.2}, "next_valleys": [{"band": "conduction", "at": "0.21 of the way from Γ to Z", "from_the_edge_when_undoped_eV": 0.373, "change_eV": 0.005}, {"band": "conduction", "at": "R", "from_the_edge_when_undoped_eV": 0.367, "change_eV": 0.009}], "free_electrons": {"with_the_dopant": {"fermi_level_above_the_conduction_edge_eV": 0.327, "fermi_level_above_the_valence_edge_eV": 2.61, "optical_mass_in_electron_masses": 0.509, "unscreened_plasma_energy_eV": 0.96}, "undoped_in_a_uniform_background": {"gap_change_eV": -0.012, "fermi_level_above_the_conduction_edge_eV": 0.33, "optical_mass_in_electron_masses": 0.503, "unscreened_plasma_energy_eV": 0.966}, "undoped_with_rigid_bands": {"fermi_level_above_the_conduction_edge_eV": 0.329, "optical_mass_in_electron_masses": 0.504, "optical_mass_by_axis": {"across c": 0.589, "along c": 0.39}, "unscreened_plasma_energy_eV": 0.965, "states_at_the_fermi_level_per_eV_cm3": 2.7e+21}}, "band_at_the_fermi_surface": {"slope_over_the_undoped_band's": 0.99, "at_each_pair_of_k_points": [1.01, 0.98, 0.99, 0.98], "with_only_the_seven_nearest_put_down_to_the_array": 0.99, "with_the_array's_own_slowing": 0.98, "weight_kept_percent": 100, "on_the_dopant_percent": 1.4, "mostly_in_its_shell": "p", "on_the_replaced_atom_when_undoped_percent": 0.6}, "notes": ["This method puts another state lowest at the conduction edge's k-point than the others do, so its edge and its change of gap are that state's."]}, "LAK, a meta-GGA made for gaps and bonding": {"k_mesh": "3×3×3, through Γ", "spin": "It was run without spin.", "outcome": "Each dopant gives 1 free electron to the host's conduction band, or 3.4×10²⁰ cm⁻³.", "undoped_gap_eV": 2.322, "gap_change_eV": -0.021, "conduction_edge": {"shift_eV": -0.039, "weight_kept_percent": 96, "on_the_dopant_percent": 1.3, "split_between": [{"shift_eV": -0.09, "weight_percent": 46}, {"shift_eV": 0.008, "weight_percent": 50}]}, "valence_edge": {"shift_eV": -0.018, "weight_kept_percent": 99, "on_the_dopant_percent": 1.2}, "next_valleys": [{"band": "conduction", "at": "0.21 of the way from Γ to Z", "from_the_edge_when_undoped_eV": 0.137, "change_eV": 0.009}, {"band": "conduction", "at": "R", "from_the_edge_when_undoped_eV": 0.323, "change_eV": 0.009}], "free_electrons": {"with_the_dopant": {"fermi_level_above_the_conduction_edge_eV": 0.165, "fermi_level_above_the_valence_edge_eV": 2.466, "optical_mass_in_electron_masses": 0.454, "unscreened_plasma_energy_eV": 1.02}, "undoped_in_a_uniform_background": {"gap_change_eV": 0.001, "fermi_level_above_the_conduction_edge_eV": 0.171, "optical_mass_in_electron_masses": 0.448, "unscreened_plasma_energy_eV": 1.02}, "undoped_with_rigid_bands": {"fermi_level_above_the_conduction_edge_eV": 0.172, "optical_mass_in_electron_masses": 0.448, "optical_mass_by_axis": {"across c": 0.553, "along c": 0.325}, "unscreened_plasma_energy_eV": 1.02, "states_at_the_fermi_level_per_eV_cm3": 3.7e+21}}, "band_at_the_fermi_surface": {"slope_over_the_undoped_band's": 0.99, "at_each_pair_of_k_points": [0.99, 0.95, 1.06, 0.95], "with_only_the_seven_nearest_put_down_to_the_array": 0.98, "with_the_array's_own_slowing": 0.97, "weight_kept_percent": 94, "on_the_dopant_percent": 1.6, "mostly_in_its_shell": "s", "on_the_replaced_atom_when_undoped_percent": 0.6}}, "no_result": {"HSE06": "It wasn't run in this cell."}, "agreement": "The methods agree on the number of free carriers. At the undoped lattice the gap narrows in r²SCAN, TASK and LAK. Against the rigid bands', the optical mass changes by no more than 8% in r²SCAN, TASK and LAK."}, "run_times": ["PBEsol relaxation of a doped cell in VASP, 6 runs (64 atoms): 221 to 439 s each on 8 vCPUs (AMD EPYC, Intel Xeon).", "r²SCAN relaxation of a doped cell in VASP, 3 runs (64 to 128 atoms): 857 to 3,142 s each on 32 vCPUs (AMD EPYC, Intel Xeon).", "r²SCAN bands of the doped cell in VASP (128 atoms): 3,003 s on 32 vCPUs (AMD EPYC).", "r²SCAN bands of the undoped cell in VASP (128 atoms): 2,652 s on 32 vCPUs (AMD EPYC).", "r²SCAN bands of the undoped cell with carriers in a uniform background in VASP (128 atoms): 2,495 s on 32 vCPUs (Intel Xeon).", "TASK bands of the doped cell in VASP (128 atoms): 2,584 s on 32 vCPUs (Intel Xeon).", "TASK bands of the undoped cell in VASP (128 atoms): 2,359 s on 32 vCPUs (AMD EPYC).", "TASK bands of the undoped cell with carriers in a uniform background in VASP (128 atoms): 3,772 s on 32 vCPUs (AMD EPYC).", "LAK bands of the doped cell in VASP (128 atoms): 3,292 s on 32 vCPUs (Intel Xeon).", "LAK bands of the undoped cell in VASP (128 atoms): 2,776 s on 32 vCPUs (Intel Xeon).", "LAK bands of the undoped cell with carriers in a uniform background in VASP (128 atoms): 2,781 s on 32 vCPUs (AMD EPYC).", "r²SCAN stress of the doped cell in VASP (128 atoms): 2,612 s on 32 vCPUs (Intel Xeon).", "r²SCAN stress of the undoped cell in VASP (128 atoms): 1,958 s on 32 vCPUs (AMD EPYC)."]}